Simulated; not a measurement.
{"molecule": "CCl2Br2", "what": "The cross section and rate for the ionisation of dibromodichloromethane by electrons, with its polarisability, in the gas", "formula": "CBr2Cl2", "about": "Each species is calculated as one molecule in vacuum, in its lowest form found. Molecules are chosen to fill series, and some have never been made.", "series": ["The ions of MCl2Br2, in the gas", "The ions of CBr2X2, in the gas", "The ions of CCl2X2, in the gas", "The ions of CClₙBr2, in the gas", "The ions of CCl₄₋ₙBrₙ, in the gas", "The ions of CCl2Brₙ, in the gas"], "method": {"structure": "The lowest form found of the neutral, a singlet, from starts that the learned potential OrbMol-v2 proposed. It was relaxed in ωB97X-D3(BJ), in PySCF.", "cross_section": "The binary-encounter-Bethe (BEB) model of Kim and Rudd (Phys. Rev. A 50, 3954), a formula with no fitted constant, on the binding and kinetic energies of Hartree–Fock orbitals from PySCF 2.15.1. Those are in def2-TZVP. The level with the largest share (94%) of the orbital that ωB97X-D3(BJ)'s ion lacks is moved to ωB97M-V's vertical ionisation energy, as is any that lies above that, and the others keep Hartree–Fock's energies, which are often too deep. The rates depend strongly on those levels, so they're rougher than the peak. It's the total over all the ions that a collision gives, but leaves out excitation followed by autoionisation. Orbitals of like energies are listed together. Atoms beyond Ne have that basis uncontracted, and SBKJC core potentials, after Huo and Kim (Chem. Phys. Lett. 319, 576). Ionisation from those cores is left out.", "on_G₀W₀'s_levels": "The same sum, on ωB97X-D3(BJ)'s orbitals in that basis, with their binding energies from PySCF's G₀W₀ (density-fitted, by analytic continuation), and with no level moved. Each estimates a band of the photoelectron spectrum, without spin–orbit coupling, though beyond about 20 eV a real band often breaks up into satellites. Levels that DFT puts deeper than 40 eV only keep DFT's energies, and are marked so. A level's make-up is Löwdin's, in the free atoms' orbitals.", "dipole_and_polarisability": "ωB97M-V without its VV10 term, in PySCF, with all electrons in x2c-TZVPPall and diffuse functions. The polarisability is the electronic part alone, from the dipole in small static fields."}, "checks_against_measurements": ["On 13 measured peak cross sections of main-group molecules (etchants, CO2 and halides of Si, Ga, Ge and Sn), BEB on Hartree–Fock's levels is off by a mean of 1.54 Å² (20.6%), and it misses the limits that were set beforehand (20% in values, 50% in their differences, and 85% of those with the right sign). Its mean signed error is -9.8%, and its largest is 3.71 Å². Its differences between related molecules are 38% off, and 10 of the 11 that are clearly not zero have the right sign. On those 13, BEB on G₀W₀'s levels is off by 22.7%, and misses the limits too. On 7 more (alcohols, oxides of nitrogen and C2H2), which are too few to judge, the two are off by 12.5% and 20.6%, or 16.1% and 19.5% with a rough value for SiMe4.", "The rates, and the cross sections away from the peak, aren't checked.", "On 240 measured photoelectron bands up to 20 eV, of 50 small closed-shell molecules with no metal (matched in order), G₀W₀ is off by a mean of 0.24 eV (1.6%) and at most 1.0 eV, which passes the limit of 3% that was set beforehand. On 58 measured first bands of closed shells, many with heavy atoms, G₀W₀ is off by a mean of 0.15 eV (1.3%) and at most 0.5 eV, which passes the limit of 3% that was set beforehand. Radicals' aren't checked.", "On 16 measured polarisabilities (of hydrides, halides, three metallocenes and OsO4), ωB97M-V is off by a mean of 0.31 Å³ (3.6%), which passes the limit of 6% that was set beforehand, as do its trends. Its mean signed error is -2.2%, and its largest is 0.93 Å³. Its differences between related molecules are 11% off, and 23 of the 23 that are clearly not zero have the right sign."], "vertical_ionisation_energy_eV": {"ωB97M-V": 10.54, "PBE0-D3(BJ)": 10.24, "r²SCAN-D4": 10.05, "B2GP-PLYP-D3(BJ)": 10.45, "CCSD(T)": 10.59}, "Hartree–Fock_orbitals_[binding_eV,kinetic_eV,electrons]": [[11.3, 20.7, 2, "moved to the ionisation energy"], [11.6, 21.6, 2], [11.8, 21.8, 2], [12.3, 20.8, 2], [12.5, 25.5, 2], [12.9, 24.8, 2], [13.9, 22.0, 4], [17.1, 23.0, 4], [17.5, 25.9, 2], [22.3, 29.5, 2], [28.9, 14.6, 2], [29.5, 15.3, 2], [30.7, 16.3, 2], [34.1, 19.9, 2], [312.3, 436.5, 2]], "BEB_cross_section_Å²": {"12 eV": 0.287, "15 eV": 2.2, "20 eV": 5.83, "30 eV": 10.7, "50 eV": 14.5, "70 eV": 15.1, "100 eV": 14.4, "200 eV": 11.1, "500 eV": 6.32, "1000 eV": 3.78}, "its_peak": {"eV": 68, "Å²": 15.1}, "BEB_rate_coefficient_for_Maxwellian_electrons_m³_per_s": {"kT = 2 eV": {"value": 3e-16, "with_the_methods'_highest_and_lowest_ionisation_energies": [2.9e-16, 3.3e-16]}, "kT = 3 eV": {"value": 2.8e-15, "with_the_methods'_highest_and_lowest_ionisation_energies": [2.8e-15, 3e-15]}, "kT = 5 eV": {"value": 2e-14, "with_the_methods'_highest_and_lowest_ionisation_energies": [2e-14, 2.1e-14]}, "kT = 10 eV": {"value": 1.1e-13, "with_the_methods'_highest_and_lowest_ionisation_energies": [1.1e-13, 1.1e-13]}}, "on_G₀W₀'s_levels": {"G₀W₀_levels_[binding_eV,kinetic_eV,electrons,make-up]": [[10.7, 21.2, 2, "93% Br 4p"], [11.0, 22.6, 4, "68% Br 4p, 32% Cl 3p"], [11.7, 20.9, 2, "79% Br 4p"], [11.9, 25.2, 2, "66% Cl 3p, 30% Br 4p"], [12.2, 23.9, 2, "70% Cl 3p, 29% Br 4p"], [13.0, 21.8, 4, "74% Cl 3p, 26% Br 4p"], [15.9, 23.0, 2, "35% Br 4p, 32% C 2p"], [16.2, 25.4, 4, "43% Cl 3p, 29% C 2p"], [20.1, 30.3, 2, "24% Cl 3s, 22% Cl 3p"], [25.3, 15.1, 4, "68% Br 4s"], [26.1, 16.5, 2, "79% Cl 3s, 20% C 2p"], [29.0, 20.6, 2, "38% Cl 3s, 34% C 2s"], [285.9, 436.1, 2, "100% C 1s", "DFT's"]], "BEB_cross_section_Å²": {"12 eV": 0.469, "15 eV": 2.9, "20 eV": 6.98, "30 eV": 12.3, "50 eV": 16.3, "70 eV": 16.8, "100 eV": 15.9, "200 eV": 12.1, "500 eV": 6.86, "1000 eV": 4.09}, "its_peak": {"eV": 66, "Å²": 16.8}, "BEB_rate_coefficient_for_Maxwellian_electrons_m³_per_s": {"kT = 2 eV": 3.9e-16, "kT = 3 eV": 3.6e-15, "kT = 5 eV": 2.4e-14, "kT = 10 eV": 1.2e-13}, "agreement": "Its first level, at 10.69 eV, is within 1% of ωB97M-V's vertical ionisation energy without its spin–orbit shift. Its peak is 12% above that on Hartree–Fock's levels, and its rate at kT = 3 eV is 27% above theirs."}, "in_ωB97M-V": {"dipole_moment_D": 0.14, "mean_polarisability_Å³": 12.5}, "atoms_in_ωB97X-D3(BJ)_Å": "C 0.000 0.000 0.000; Cl 1.272 -0.967 -0.727; Cl 0.533 1.665 0.150; Br -0.422 -0.700 1.745; Br -1.575 -0.072 -1.108", "run_times": ["ωB97X-D3(BJ) relaxations of a neutral species, with its vibrations, and its single points in four functionals and with spin–orbit coupling, and its ions at that structure, its Hartree–Fock orbitals and its dipole in small fields, in PySCF (5 atoms): 708 s on 4 vCPUs (AMD EPYC).", "ωB97X-D3(BJ) single points of a neutral and its cation, with the neutral's Hartree–Fock orbitals and G0W0 levels, in PySCF (5 atoms): 120 s on 4 vCPUs (Intel Xeon)."]}